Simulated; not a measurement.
{"formula": "Ti6CoGe2", "space_group": "P-62m", "property": "relaxed structure and formation energy", "method": {"name": "r²SCAN", "program": "dft", "known_error": "On magnetic metals in our tests, it missed measured formation enthalpies by 0.08 eV per atom and volumes by 2% on average. Its competing phases and elements may have used any of our builds. Put on one zero, their energies agreed within 0.13 meV per atom in nine of ten, but about one magnetic run in fifty ended in another state."}, "notes": ["The hull is built from a list of measured and predicted phases of these elements, in the same method. Most of those were relaxed by a learned potential and then loosely by DFT, which in a few left the potential's cell as it was.", "In our tests the cohesive energies of 22 transition metals missed by 0.4 eV per atom on average, and a compound carries its elements' errors in proportion.", "The states at the Fermi level are averaged over about 0.1 eV.", "A label such as Ti1 counts that element's sites, in the structure's order.", "The formation energy is relative to ω-Ti (lower in r²SCAN than its usual form), ferromagnetic fcc Co (lower in r²SCAN than its usual form) and diamond Ge.", "Our list of phases has no other structure of this formula, so none was compared.", "r²SCAN puts the magnetic metals Cr, Fe and Co too low in energy beside many of their compounds, so one that has been made can seem unstable, most of all where that element is among its competing phases. In our tests, the formation energies of CoSb, Co₂P, Zr₂Co, HfCo₂, FeGe, FeSi and Cr₃Si lay about 0.1 to 0.2 eV per atom above measured ones, but those of Pt's alloys with Cr or Fe (CrPt₃, FePt, FePt₃ and Fe₃Pt) lay about as far below."], "caution": "Some of these results are doubtful; see the notes after them.", "values": {"formation_energy_eV_per_atom": -0.514, "energy_above_hull_meV_per_atom": 23, "cohesive_energy_eV_per_atom": 5.02, "band_gap_eV": 0.0, "states_at_fermi_level_per_eV_per_atom": 0.71, "unenhanced_sommerfeld_coefficient_mJ_per_K2_per_mol_of_atoms": 1.67, "density_g_per_cm3": 5.8, "volume_Å3_per_atom": 15.63, "magnetic_order": "antiferromagnetic", "kind_of_order_is_decided_in_this_method": true, "net_moment_μB_per_formula_unit": 0.0, "dimensions_of_bonding": 3, "is_polar": false, "nearest_neighbours_Å": {"Ti–Co": 2.39, "Ti–Ge": 2.7}, "neighbours": {"Ti1": "4 Ge at 2.70 Å, 1 Co at 2.88 Å and 8 Ti (2 at 2.95, 4 at 2.98 and 2 at 3.18 Å)", "Ti2": "2 Co at 2.39 Å (83° apart), 2 Ge at 2.73 Å and 10 Ti at 2.95 to 3.18 Å", "Co": "9 Ti (6 at 2.39 and 3 at 2.88 Å)", "Ge": "9 Ti (6 at 2.70 and 3 at 2.73 Å)"}, "shortest_distances_of_other_pairs_Å": {"Co–Co": 3.18, "Ge–Ge": 3.18}, "lowest_mixture_of_other_formulas": [{"formula": "Ti2Ge", "space_group": "P-62m", "share_of_atoms": 0.667, "formation_energy_eV_per_atom": -0.67, "structure_is_from": "Alexandria"}, {"formula": "TiCo", "space_group": "Pm-3m", "share_of_atoms": 0.222, "formation_energy_eV_per_atom": -0.408, "structure_is_from": "the Materials Project"}, {"formula": "Ti", "share_of_atoms": 0.111}], "energy_above_that_mixture_meV_per_atom": 23}, "structure": {"cell": {"a": 7.142, "c": 3.185}, "sites": [["Ti", "3f", 0.4028, 0, 0], ["Ti", "3g", 0.7499, 0, 0.5], ["Co", "1a", 0, 0, 0], ["Ge", "2d", "1/3", "2/3", 0.5]], "relaxed_in": "r²SCAN", "before_relaxation": {"source": "a guess, made by putting other elements into a known structure and scaling its cell", "space_group": "P-62m", "cell": {"a": 7.319, "c": 3.149}, "sites": [["Ti", "3f", 0.3831, 0, 0], ["Ti", "3g", 0.7639, 0, 0.5], ["Co", "1a", 0, 0, 0], ["Ge", "2d", "1/3", "2/3", 0.5]]}}, "notes_on_the_results": {"notes": ["DFT reaches this structure both by itself and after a learned potential has taken the relaxation's first steps. No distortion of lower symmetry was looked for, except any that an order of spins or orbitals brings, so the crystal may be unstable against one.", "DFT often gives a metal weak moments that the real one lacks, so this one's may not be real."]}, "run_times": {"relaxation_and_ground_state": ["The learned potential PET-OMat, first guess at the structure, which DFT may not use (9 atoms): 11 s on 4 vCPUs (AMD EPYC).", "r²SCAN single point, 7 runs (9 atoms): from 11 s (432 k-points, light settings) to 28 s (432 k-points, spin-polarised, light settings) on 4 vCPUs (AMD EPYC), summing to 2.5 min.", "r²SCAN single point, 4 runs (18 atoms, spin-polarised): from 24 s (6×6×6 k-mesh, light settings) to 62 s (512 k-points) on 16 vCPUs (AMD EPYC), summing to 2.5 min.", "r²SCAN relaxation, 3 runs (9 atoms): from 20 s (144 k-points, 6 steps) to 33 s (324 k-points, 5 steps) on 4 vCPUs (AMD EPYC), summing to 83 s.", "r²SCAN relaxation, 3 runs: from 14 s (9 atoms, 784 k-points, 4 steps) to 60 s (18 atoms, 147 k-points, spin-polarised, 5 steps) on 16 vCPUs (AMD EPYC), summing to 92 s.", "r²SCAN single point with band energies (18 atoms, 512 k-points, bands at 153 k-points, spin-polarised): 2.0 min on 16 vCPUs (AMD EPYC).", "Together these used 1.9 vCPU-hours."]}}